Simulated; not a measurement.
{"formula": "FeCo2Pt", "space_group": "I-4m2", "property": "relaxed structure and formation energy", "method": {"name": "r²SCAN", "program": "dft", "known_error": "On magnetic metals in our tests, it missed measured formation enthalpies by 0.08 eV per atom and volumes by 2% on average. Its competing phases and elements may have used any of our builds. Put on one zero, their energies agreed within 0.13 meV per atom in nine of ten, but about one magnetic run in fifty ended in another state."}, "notes": ["A learned potential took the relaxation's first steps, and DFT finished it. No distortion of lower symmetry was looked for, except any that an order of spins or orbitals brings, so the crystal may be unstable against one.", "The values with spin–orbit coupling rest on a further run, with no atom moved and the spins started along c. All the others leave it out.", "The hull is built from a list of measured and predicted phases of these elements, in the same method. Most of those were relaxed by a learned potential and then loosely by DFT, which in a few left the potential's cell as it was.", "In our tests the cohesive energies of 22 transition metals missed by 0.4 eV per atom on average, and a compound carries its elements' errors in proportion.", "The states at the Fermi level are averaged over about 0.1 eV.", "A label such as Co1 counts that element's sites, in the structure's order.", "The formation energy is relative to ferromagnetic bcc Fe, ferromagnetic fcc Co (lower in r²SCAN than its usual form) and fcc Pt.", "Our list of phases has no other structure of this formula, so none was compared.", "r²SCAN puts the magnetic metals Cr, Fe and Co too low in energy beside many of their compounds, so one that has been made can seem unstable, most of all where that element is among its competing phases. In our tests, the formation energies of CoSb, Co₂P, Zr₂Co, HfCo₂, FeGe, FeSi and Cr₃Si lay about 0.1 to 0.2 eV per atom above measured ones, but those of Pt's alloys with Cr or Fe (CrPt₃, FePt, FePt₃ and Fe₃Pt) lay about as far below.", "r²SCAN can give a metal moments that are too large, or that the real one lacks, and can choose the wrong order."], "structure": {"cell": {"a": 3.68, "c": 7.323}, "sites": [["Fe", "2a", 0, 0, 0], ["Co", "2b", 0, 0, 0.5], ["Co", "2c", 0, 0.5, 0.25], ["Pt", "2d", 0, 0.5, 0.75]], "relaxed_in": "r²SCAN", "before_relaxation": {"source": "a calculated one from the Alexandria database", "space_group": "I-4m2", "cell": {"a": 3.683, "c": 7.38}, "sites": [["Fe", "2a", 0, 0, 0], ["Co", "2b", 0, 0, 0.5], ["Co", "2c", 0, 0.5, 0.25], ["Pt", "2d", 0, 0.5, 0.75]]}}, "values": {"formation_energy_eV_per_atom": -0.138, "energy_above_hull_meV_per_atom": 71, "cohesive_energy_eV_per_atom": 5.09, "band_gap_eV": 0.0, "states_at_fermi_level_per_eV_per_atom": 0.7, "unenhanced_sommerfeld_coefficient_mJ_per_K2_per_mol_of_atoms": 1.64, "density_g_per_cm3": 12.35, "volume_Å3_per_atom": 12.4, "magnetic_order": "ferromagnetic", "kind_of_order_is_decided_in_this_method": true, "net_moment_μB_per_formula_unit": 7.11, "formation_energy_with_spin_orbit_eV_per_atom": -0.134, "band_gap_with_spin_orbit_eV": 0.0, "states_at_fermi_level_with_spin_orbit_per_eV_per_atom": 0.73, "dimensions_of_bonding": 3, "is_polar": false, "nearest_neighbours_Å": {"Co–Co": 2.6, "Fe–Co": 2.6, "Fe–Pt": 2.6}, "neighbours": {"Fe": "8 Co at 2.60 Å and 4 Pt at 2.60 Å [cuboctahedron]", "Co1": "4 Co at 2.60 Å, 4 Pt at 2.60 Å and 4 Fe at 2.60 Å [cuboctahedron]", "Co2": "4 Fe at 2.60 Å, 4 Co at 2.60 Å and 4 Pt at 2.60 Å [cuboctahedron]", "Pt": "4 Fe at 2.60 Å and 8 Co at 2.60 Å [cuboctahedron]"}, "shortest_distances_of_other_pairs_Å": {"Fe–Fe": 3.68, "Pt–Pt": 3.68}, "lowest_mixture_of_other_formulas": [{"formula": "FeCo", "space_group": "Pm-3m", "share_of_atoms": 0.333, "formation_energy_eV_per_atom": -0.219, "structure_is_from": "the Materials Project"}, {"formula": "Co3Pt", "space_group": "P6_3/mmc", "share_of_atoms": 0.333, "formation_energy_eV_per_atom": -0.117, "structure_is_from": "the Materials Project"}, {"formula": "FeCoPt2", "space_group": "P4/mmm", "share_of_atoms": 0.333, "formation_energy_eV_per_atom": -0.293, "structure_is_from": "OQMD"}], "energy_above_that_mixture_meV_per_atom": 71}, "run_times": {"relaxation_and_ground_state": ["The learned potential PET-OMat, first guess at the structure, which DFT may not use (4 atoms): 7 s on 4 vCPUs (Intel Xeon).", "r²SCAN single point, 10 runs: from 7 s (4 atoms, 200 k-points, spin-polarised) to 29 s (8 atoms, 432 k-points, spin-polarised, light settings) on 4 vCPUs (AMD EPYC), summing to 2.7 min.", "r²SCAN single point, 9 runs (spin-polarised): from 12 s (8 atoms, 512 k-points, light settings) to 26 s (8 atoms, 980 k-points) on 16 vCPUs (AMD EPYC), summing to 2.8 min.", "r²SCAN relaxation (4 atoms, 800 k-points, spin-polarised, 8 steps): 37 s on 4 vCPUs (AMD EPYC).", "r²SCAN relaxation, 5 runs (spin-polarised): from 15 s (8 atoms, 384 k-points, 6 steps) to 45 s (8 atoms, 400 k-points, 8 steps) on 16 vCPUs (AMD EPYC), summing to 2.5 min.", "r²SCAN single point with band energies (4 atoms, 4,500 k-points, bands at 336 k-points, spin-polarised): 20 s on 16 vCPUs (AMD EPYC).", "r²SCAN single point with density of states (4 atoms, 3,456 k-points, spin-polarised): 18 s on 16 vCPUs (AMD EPYC).", "r²SCAN+SOC single point with density of states (4 atoms, 3,456 k-points): 39 s on 16 vCPUs (AMD EPYC).", "Together these used 2.0 vCPU-hours."]}}